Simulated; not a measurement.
{"series": "on α-cristobalite SiO₂(101) with 4.9 single silanols per nm²: M(C₅H₅)₃ binds at O–H and loses Cp as CpH", "what_changes": "the central atom M", "about": "These values are gathered from the members' own records, and the series may have further members that aren't given here. A pair of members is compared in the methods that have both. The methods disagree on it if two put it in opposite orders, each by more than any stated margin, and it's otherwise too close to tell if one is within that margin. Signs are counted likewise. A percentage is null where the mean size is within the margin. Agreement between methods doesn't show that they're right.", "quantities": [{"quantity": "the barrier from the lowest earlier minimum on the surface to the saddle, in eV", "methods_and_checks": ["Plane-wave PAW DFT on slabs in VASP 6.6.1, with no zero-point terms. A learned potential proposed the structures, r²SCAN+rVV10 converged them, and any other method is a single point on those. This sort of step missed our check against measurements. Against 4 measured apparent activation energies, of silanes with silica's OH and of water with Al–CH₃, with zero-point terms added, r²SCAN+rVV10 was off by 0.27 eV on average (31% of their mean size), and too low in 2. On the same structures the error was 0.26 eV (30%) in HSE06-D3(BJ), 0.28 eV (33%) in rev-vdW-DF2, 0.48 eV (56%) in RPBE. Of 5 differences over 0.3 eV between those cases, r²SCAN+rVV10 had the right sign in 3, and was off by 0.45 eV (55%) on average. One reference was measured in supercritical CO₂, and one is our slope through two measured rates. No barrier of a metal precursor, or on a nitride, was checked. As a rough test of energies, one molecule's ligand exchanges in r²SCAN+rVV10 released this share of a whole cycle's measured heat, which includes the film's condensation: 72% for Al₂O₃. These checks, and any counts of repeated searches, are from calculations in our DFT code, another code. On our DFT code's structures for 81 cases, VASP's barriers and energies differed from that code's by a mean 0.016 eV in r²SCAN+rVV10 (1.4% of their mean size), by 0.009 eV or less in HSE06-D3(BJ) and RPBE (under 1%), and by 0.031 eV in rev-vdW-DF2 (3%). In the 38 quickest of 64 cases that were repeated whole, r²SCAN+rVV10's values differed by a median 0.013 eV (1%). But three of those searches ended with another path or site, and had values up to fourfold, or 1.5 eV, apart. RPBE has no dispersion term, so can put a state that dispersion binds, as it does a large adsorbed molecule, far too high. The methods' agreement is therefore also counted without it. A value “on a cluster” is a hybrid's on the slab, corrected to the named method on a cluster that is cut from it, and so isn't independent of that hybrid's."], "members": [{"member": "La", "note": "Its own record lists a doubt. Its largest rise ends at a product far above its lowest.", "r²SCAN+rVV10": 0.72, "HSE06-D3(BJ)": 0.78, "rev-vdW-DF2": 0.63, "RPBE": 0.73, "ωB97M-V on a cluster": 0.93}, {"member": "Sc", "r²SCAN+rVV10": 0.3, "HSE06-D3(BJ)": 0.36, "rev-vdW-DF2": 0.27, "RPBE": 0.39, "ωB97M-V on a cluster": 0.4}], "agreement": {"margin": 0.03, "all methods but RPBE and ωB97M-V on a cluster": {"on_each_member's_sign": {"agree": 2, "disagree": 0}, "on_each_pair's_order": {"agree": 1, "disagree": 0}}, "all methods": {"on_each_member's_sign": {"agree": 2, "disagree": 0}, "on_each_pair's_order": {"agree": 1, "disagree": 0}}, "HSE06-D3(BJ) against r²SCAN+rVV10": {"on_each_member's_sign": {"agree": 2, "disagree": 0}, "on_each_pair's_order": {"agree": 1, "disagree": 0}, "mean_difference": 0.06, "mean_absolute_difference_as_percent_of_the_mean_size": 11.8, "mean_absolute_difference_in_changes_between_members_as_percent_of_their_mean_size": 0.0}, "rev-vdW-DF2 against r²SCAN+rVV10": {"on_each_member's_sign": {"agree": 2, "disagree": 0}, "on_each_pair's_order": {"agree": 1, "disagree": 0}, "mean_difference": -0.06, "mean_absolute_difference_as_percent_of_the_mean_size": 11.8, "mean_absolute_difference_in_changes_between_members_as_percent_of_their_mean_size": 14.3}, "RPBE against r²SCAN+rVV10": {"on_each_member's_sign": {"agree": 2, "disagree": 0}, "on_each_pair's_order": {"agree": 1, "disagree": 0}, "mean_difference": 0.05, "mean_absolute_difference_as_percent_of_the_mean_size": 9.8, "mean_absolute_difference_in_changes_between_members_as_percent_of_their_mean_size": 19.0}, "ωB97M-V on a cluster against r²SCAN+rVV10": {"on_each_member's_sign": {"agree": 2, "disagree": 0}, "on_each_pair's_order": {"agree": 1, "disagree": 0}, "mean_difference": 0.155, "mean_absolute_difference_as_percent_of_the_mean_size": 30.4, "mean_absolute_difference_in_changes_between_members_as_percent_of_their_mean_size": 26.2}}}, {"quantity": "the largest rise on the whole way from the reactants to the products, any desorption included, in eV", "methods_and_checks": ["Plane-wave PAW DFT on slabs in VASP 6.6.1, with no zero-point terms. A learned potential proposed the structures, r²SCAN+rVV10 converged them, and any other method is a single point on those. This sort of step missed our check against measurements. Against 4 measured apparent activation energies, of silanes with silica's OH and of water with Al–CH₃, with zero-point terms added, r²SCAN+rVV10 was off by 0.27 eV on average (31% of their mean size), and too low in 2. On the same structures the error was 0.26 eV (30%) in HSE06-D3(BJ), 0.28 eV (33%) in rev-vdW-DF2, 0.48 eV (56%) in RPBE. Of 5 differences over 0.3 eV between those cases, r²SCAN+rVV10 had the right sign in 3, and was off by 0.45 eV (55%) on average. One reference was measured in supercritical CO₂, and one is our slope through two measured rates. No barrier of a metal precursor, or on a nitride, was checked. As a rough test of energies, one molecule's ligand exchanges in r²SCAN+rVV10 released this share of a whole cycle's measured heat, which includes the film's condensation: 72% for Al₂O₃. These checks, and any counts of repeated searches, are from calculations in our DFT code, another code. On our DFT code's structures for 81 cases, VASP's barriers and energies differed from that code's by a mean 0.016 eV in r²SCAN+rVV10 (1.4% of their mean size), by 0.009 eV or less in HSE06-D3(BJ) and RPBE (under 1%), and by 0.031 eV in rev-vdW-DF2 (3%). In the 38 quickest of 64 cases that were repeated whole, r²SCAN+rVV10's values differed by a median 0.013 eV (1%). But three of those searches ended with another path or site, and had values up to fourfold, or 1.5 eV, apart. RPBE has no dispersion term, so can put a state that dispersion binds, as it does a large adsorbed molecule, far too high. The methods' agreement is therefore also counted without it. A value “on a cluster” is a hybrid's on the slab, corrected to the named method on a cluster that is cut from it, and so isn't independent of that hybrid's."], "members": [{"member": "La", "note": "Its own record lists a doubt. Its largest rise ends at a product far above its lowest.", "r²SCAN+rVV10": 1.32, "HSE06-D3(BJ)": 1.24, "rev-vdW-DF2": 1.18, "RPBE": 0.73, "ωB97M-V on a cluster": 1.34}, {"member": "Sc", "r²SCAN+rVV10": 0.58, "HSE06-D3(BJ)": 0.54, "rev-vdW-DF2": 0.51, "RPBE": 0.78, "ωB97M-V on a cluster": 0.61}], "agreement": {"margin": 0.03, "all methods but RPBE and ωB97M-V on a cluster": {"on_each_member's_sign": {"agree": 2, "disagree": 0}, "on_each_pair's_order": {"agree": 1, "disagree": 0}}, "all methods": {"on_each_member's_sign": {"agree": 2, "disagree": 0}, "on_each_pair's_order": {"agree": 0, "disagree": 1}}, "HSE06-D3(BJ) against r²SCAN+rVV10": {"on_each_member's_sign": {"agree": 2, "disagree": 0}, "on_each_pair's_order": {"agree": 1, "disagree": 0}, "mean_difference": -0.06, "mean_absolute_difference_as_percent_of_the_mean_size": 6.3, "mean_absolute_difference_in_changes_between_members_as_percent_of_their_mean_size": 5.4}, "rev-vdW-DF2 against r²SCAN+rVV10": {"on_each_member's_sign": {"agree": 2, "disagree": 0}, "on_each_pair's_order": {"agree": 1, "disagree": 0}, "mean_difference": -0.105, "mean_absolute_difference_as_percent_of_the_mean_size": 11.1, "mean_absolute_difference_in_changes_between_members_as_percent_of_their_mean_size": 9.5}, "RPBE against r²SCAN+rVV10": {"on_each_member's_sign": {"agree": 2, "disagree": 0}, "on_each_pair's_order": {"agree": 0, "disagree": 1}, "mean_difference": -0.195, "mean_absolute_difference_as_percent_of_the_mean_size": 41.6, "mean_absolute_difference_in_changes_between_members_as_percent_of_their_mean_size": 106.8}, "ωB97M-V on a cluster against r²SCAN+rVV10": {"on_each_member's_sign": {"agree": 2, "disagree": 0}, "on_each_pair's_order": {"agree": 1, "disagree": 0}, "mean_difference": 0.025, "mean_absolute_difference_as_percent_of_the_mean_size": 2.6, "mean_absolute_difference_in_changes_between_members_as_percent_of_their_mean_size": 1.4}}}, {"quantity": "the saddle's energy from the gas, in eV", "methods_and_checks": ["Plane-wave PAW DFT on slabs in VASP 6.6.1, with no zero-point terms. A learned potential proposed the structures, r²SCAN+rVV10 converged them, and any other method is a single point on those. This sort of step missed our check against measurements. Against 4 measured apparent activation energies, of silanes with silica's OH and of water with Al–CH₃, with zero-point terms added, r²SCAN+rVV10 was off by 0.27 eV on average (31% of their mean size), and too low in 2. On the same structures the error was 0.26 eV (30%) in HSE06-D3(BJ), 0.28 eV (33%) in rev-vdW-DF2, 0.48 eV (56%) in RPBE. Of 5 differences over 0.3 eV between those cases, r²SCAN+rVV10 had the right sign in 3, and was off by 0.45 eV (55%) on average. One reference was measured in supercritical CO₂, and one is our slope through two measured rates. No barrier of a metal precursor, or on a nitride, was checked. As a rough test of energies, one molecule's ligand exchanges in r²SCAN+rVV10 released this share of a whole cycle's measured heat, which includes the film's condensation: 72% for Al₂O₃. These checks, and any counts of repeated searches, are from calculations in our DFT code, another code. On our DFT code's structures for 81 cases, VASP's barriers and energies differed from that code's by a mean 0.016 eV in r²SCAN+rVV10 (1.4% of their mean size), by 0.009 eV or less in HSE06-D3(BJ) and RPBE (under 1%), and by 0.031 eV in rev-vdW-DF2 (3%). In the 38 quickest of 64 cases that were repeated whole, r²SCAN+rVV10's values differed by a median 0.013 eV (1%). But three of those searches ended with another path or site, and had values up to fourfold, or 1.5 eV, apart. RPBE has no dispersion term, so can put a state that dispersion binds, as it does a large adsorbed molecule, far too high. The methods' agreement is therefore also counted without it. A value “on a cluster” is a hybrid's on the slab, corrected to the named method on a cluster that is cut from it, and so isn't independent of that hybrid's."], "members": [{"member": "La", "note": "Its own record lists a doubt. Its largest rise ends at a product far above its lowest.", "r²SCAN+rVV10": -0.9, "HSE06-D3(BJ)": -0.88, "rev-vdW-DF2": -0.82, "RPBE": 0.7, "ωB97M-V on a cluster": -0.8}, {"member": "Sc", "r²SCAN+rVV10": -0.94, "HSE06-D3(BJ)": -0.96, "rev-vdW-DF2": -0.8, "RPBE": 0.78, "ωB97M-V on a cluster": -0.87}], "agreement": {"margin": 0.03, "all methods but RPBE and ωB97M-V on a cluster": {"on_each_member's_sign": {"agree": 2, "disagree": 0}, "on_each_pair's_order": {"agree": 0, "disagree": 0, "too_close_to_tell": 1}}, "all methods": {"on_each_member's_sign": {"agree": 0, "disagree": 2}, "on_each_pair's_order": {"agree": 0, "disagree": 1}}, "HSE06-D3(BJ) against r²SCAN+rVV10": {"on_each_member's_sign": {"agree": 2, "disagree": 0}, "on_each_pair's_order": {"agree": 1, "disagree": 0}, "mean_difference": 0.0, "mean_absolute_difference_as_percent_of_the_mean_size": 2.2, "mean_absolute_difference_in_changes_between_members_as_percent_of_their_mean_size": 100.0}, "rev-vdW-DF2 against r²SCAN+rVV10": {"on_each_member's_sign": {"agree": 2, "disagree": 0}, "on_each_pair's_order": {"agree": 0, "disagree": 0, "too_close_to_tell": 1}, "mean_difference": 0.11, "mean_absolute_difference_as_percent_of_the_mean_size": 12.0, "mean_absolute_difference_in_changes_between_members_as_percent_of_their_mean_size": 150.0}, "RPBE against r²SCAN+rVV10": {"on_each_member's_sign": {"agree": 0, "disagree": 2}, "on_each_pair's_order": {"agree": 0, "disagree": 1}, "mean_difference": 1.66, "mean_absolute_difference_as_percent_of_the_mean_size": 180.4, "mean_absolute_difference_in_changes_between_members_as_percent_of_their_mean_size": 300.0}, "ωB97M-V on a cluster against r²SCAN+rVV10": {"on_each_member's_sign": {"agree": 2, "disagree": 0}, "on_each_pair's_order": {"agree": 1, "disagree": 0}, "mean_difference": 0.085, "mean_absolute_difference_as_percent_of_the_mean_size": 9.2, "mean_absolute_difference_in_changes_between_members_as_percent_of_their_mean_size": 75.0}}}, {"quantity": "the adsorption energy, in eV", "methods_and_checks": ["Plane-wave PAW DFT on slabs in VASP 6.6.1, with no zero-point terms. A learned potential proposed the structures, r²SCAN+rVV10 converged them, and any other method is a single point on those. This sort of step missed our check against measurements. Against 4 measured apparent activation energies, of silanes with silica's OH and of water with Al–CH₃, with zero-point terms added, r²SCAN+rVV10 was off by 0.27 eV on average (31% of their mean size), and too low in 2. On the same structures the error was 0.26 eV (30%) in HSE06-D3(BJ), 0.28 eV (33%) in rev-vdW-DF2, 0.48 eV (56%) in RPBE. Of 5 differences over 0.3 eV between those cases, r²SCAN+rVV10 had the right sign in 3, and was off by 0.45 eV (55%) on average. One reference was measured in supercritical CO₂, and one is our slope through two measured rates. No barrier of a metal precursor, or on a nitride, was checked. As a rough test of energies, one molecule's ligand exchanges in r²SCAN+rVV10 released this share of a whole cycle's measured heat, which includes the film's condensation: 72% for Al₂O₃. These checks, and any counts of repeated searches, are from calculations in our DFT code, another code. On our DFT code's structures for 81 cases, VASP's barriers and energies differed from that code's by a mean 0.016 eV in r²SCAN+rVV10 (1.4% of their mean size), by 0.009 eV or less in HSE06-D3(BJ) and RPBE (under 1%), and by 0.031 eV in rev-vdW-DF2 (3%). In the 38 quickest of 64 cases that were repeated whole, r²SCAN+rVV10's values differed by a median 0.013 eV (1%). But three of those searches ended with another path or site, and had values up to fourfold, or 1.5 eV, apart. RPBE has no dispersion term, so can put a state that dispersion binds, as it does a large adsorbed molecule, far too high. The methods' agreement is therefore also counted without it. A value “on a cluster” is a hybrid's on the slab, corrected to the named method on a cluster that is cut from it, and so isn't independent of that hybrid's."], "members": [{"member": "La", "note": "Its own record lists a doubt. Its largest rise ends at a product far above its lowest.", "r²SCAN+rVV10": -1.61, "HSE06-D3(BJ)": -1.67, "rev-vdW-DF2": -1.46, "RPBE": -0.03, "ωB97M-V on a cluster": -1.73}, {"member": "Sc", "note": "In its adsorbed state a ligand has slipped on its centre.", "r²SCAN+rVV10": -1.24, "HSE06-D3(BJ)": -1.33, "rev-vdW-DF2": -1.1, "RPBE": 0.4, "ωB97M-V on a cluster": -1.28}], "agreement": {"margin": 0.03, "all methods but RPBE and ωB97M-V on a cluster": {"on_each_member's_sign": {"agree": 2, "disagree": 0}, "on_each_pair's_order": {"agree": 1, "disagree": 0}}, "all methods": {"on_each_member's_sign": {"agree": 0, "disagree": 1, "too_close_to_tell": 1}, "on_each_pair's_order": {"agree": 1, "disagree": 0}}, "HSE06-D3(BJ) against r²SCAN+rVV10": {"on_each_member's_sign": {"agree": 2, "disagree": 0}, "on_each_pair's_order": {"agree": 1, "disagree": 0}, "mean_difference": -0.075, "mean_absolute_difference_as_percent_of_the_mean_size": 5.3, "mean_absolute_difference_in_changes_between_members_as_percent_of_their_mean_size": 8.1}, "rev-vdW-DF2 against r²SCAN+rVV10": {"on_each_member's_sign": {"agree": 2, "disagree": 0}, "on_each_pair's_order": {"agree": 1, "disagree": 0}, "mean_difference": 0.145, "mean_absolute_difference_as_percent_of_the_mean_size": 10.2, "mean_absolute_difference_in_changes_between_members_as_percent_of_their_mean_size": 2.7}, "RPBE against r²SCAN+rVV10": {"on_each_member's_sign": {"agree": 0, "disagree": 1, "too_close_to_tell": 1}, "on_each_pair's_order": {"agree": 1, "disagree": 0}, "mean_difference": 1.61, "mean_absolute_difference_as_percent_of_the_mean_size": 113.0, "mean_absolute_difference_in_changes_between_members_as_percent_of_their_mean_size": 16.2}, "ωB97M-V on a cluster against r²SCAN+rVV10": {"on_each_member's_sign": {"agree": 2, "disagree": 0}, "on_each_pair's_order": {"agree": 1, "disagree": 0}, "mean_difference": -0.08, "mean_absolute_difference_as_percent_of_the_mean_size": 5.6, "mean_absolute_difference_in_changes_between_members_as_percent_of_their_mean_size": 21.6}}}, {"quantity": "the reaction energy, in eV", "methods_and_checks": ["Plane-wave PAW DFT on slabs in VASP 6.6.1, with no zero-point terms. A learned potential proposed the structures, r²SCAN+rVV10 converged them, and any other method is a single point on those. This sort of step missed our check against measurements. Against 4 measured apparent activation energies, of silanes with silica's OH and of water with Al–CH₃, with zero-point terms added, r²SCAN+rVV10 was off by 0.27 eV on average (31% of their mean size), and too low in 2. On the same structures the error was 0.26 eV (30%) in HSE06-D3(BJ), 0.28 eV (33%) in rev-vdW-DF2, 0.48 eV (56%) in RPBE. Of 5 differences over 0.3 eV between those cases, r²SCAN+rVV10 had the right sign in 3, and was off by 0.45 eV (55%) on average. One reference was measured in supercritical CO₂, and one is our slope through two measured rates. No barrier of a metal precursor, or on a nitride, was checked. As a rough test of energies, one molecule's ligand exchanges in r²SCAN+rVV10 released this share of a whole cycle's measured heat, which includes the film's condensation: 72% for Al₂O₃. These checks, and any counts of repeated searches, are from calculations in our DFT code, another code. On our DFT code's structures for 81 cases, VASP's barriers and energies differed from that code's by a mean 0.016 eV in r²SCAN+rVV10 (1.4% of their mean size), by 0.009 eV or less in HSE06-D3(BJ) and RPBE (under 1%), and by 0.031 eV in rev-vdW-DF2 (3%). In the 38 quickest of 64 cases that were repeated whole, r²SCAN+rVV10's values differed by a median 0.013 eV (1%). But three of those searches ended with another path or site, and had values up to fourfold, or 1.5 eV, apart. RPBE has no dispersion term, so can put a state that dispersion binds, as it does a large adsorbed molecule, far too high. The methods' agreement is therefore also counted without it. A value “on a cluster” is a hybrid's on the slab, corrected to the named method on a cluster that is cut from it, and so isn't independent of that hybrid's."], "members": [{"member": "La", "note": "Its own record lists a doubt. Its largest rise ends at a product far above its lowest.", "r²SCAN+rVV10": -1.01, "HSE06-D3(BJ)": -1.07, "rev-vdW-DF2": -0.93, "RPBE": -0.11}, {"member": "Sc", "r²SCAN+rVV10": -1.3, "HSE06-D3(BJ)": -1.31, "rev-vdW-DF2": -1.25, "RPBE": -0.45}], "agreement": {"margin": 0.03, "all methods but RPBE": {"on_each_member's_sign": {"agree": 2, "disagree": 0}, "on_each_pair's_order": {"agree": 1, "disagree": 0}}, "all methods": {"on_each_member's_sign": {"agree": 2, "disagree": 0}, "on_each_pair's_order": {"agree": 1, "disagree": 0}}, "HSE06-D3(BJ) against r²SCAN+rVV10": {"on_each_member's_sign": {"agree": 2, "disagree": 0}, "on_each_pair's_order": {"agree": 1, "disagree": 0}, "mean_difference": -0.035, "mean_absolute_difference_as_percent_of_the_mean_size": 3.0, "mean_absolute_difference_in_changes_between_members_as_percent_of_their_mean_size": 17.2}, "rev-vdW-DF2 against r²SCAN+rVV10": {"on_each_member's_sign": {"agree": 2, "disagree": 0}, "on_each_pair's_order": {"agree": 1, "disagree": 0}, "mean_difference": 0.065, "mean_absolute_difference_as_percent_of_the_mean_size": 5.6, "mean_absolute_difference_in_changes_between_members_as_percent_of_their_mean_size": 10.3}, "RPBE against r²SCAN+rVV10": {"on_each_member's_sign": {"agree": 2, "disagree": 0}, "on_each_pair's_order": {"agree": 1, "disagree": 0}, "mean_difference": 0.875, "mean_absolute_difference_as_percent_of_the_mean_size": 75.8, "mean_absolute_difference_in_changes_between_members_as_percent_of_their_mean_size": 17.2}}}]}